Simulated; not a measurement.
{"formula": "Ti3Pd6Sn", "space_group": "P-1", "property": "relaxed structure and formation energy", "method": {"name": "r²SCAN", "program": "dft", "known_error": "On alloys and other crystals with few anions or none in our tests, it missed measured formation enthalpies by 0.05 eV per atom and volumes by 1.5% on average. Its competing phases and elements may have used any of our builds. Put on one zero, their energies agreed within 0.13 meV per atom in nine of ten, but about one magnetic run in fifty ended in another state."}, "notes": ["A learned potential took the relaxation's first steps, and DFT finished it. No distortion of lower symmetry was looked for, except any that an order of spins or orbitals brings, so the crystal may be unstable against one.", "The values with spin–orbit coupling rest on a further run, with no atom moved and the spins started along c. All the others leave it out.", "The hull is built from a list of measured and predicted phases of these elements, in the same method. Most of those were relaxed by a learned potential and then loosely by DFT, which in a few left the potential's cell as it was.", "In our tests the cohesive energies of 22 transition metals missed by 0.4 eV per atom on average, and a compound carries its elements' errors in proportion.", "The states at the Fermi level are averaged over about 0.1 eV.", "A label such as Ti1 counts that element's sites, in the structure's order.", "The formation energy is relative to ω-Ti (lower in r²SCAN than its usual form), fcc Pd (ferromagnetic in r²SCAN, unlike the real metal; the moments lower that metal by about 10 meV per Pd atom) and grey Sn.", "Our list of phases has no other structure of this formula, so none was compared.", "r²SCAN puts grey tin, the reference for Sn, about 0.1 eV per atom too far below white tin, the metal (against the real difference in Mehl et al., arXiv:2010.07168). So a metal's formation energy can be about 0.1 eV too high for each Sn atom, as our fit to measured intermetallics also finds, with a wide scatter. That changes its energy above the hull only where elemental Sn is a competing phase.", "r²SCAN can give a metal moments that are too large, or that the real one lacks, and can choose the wrong order."], "caution": "Some of these results are doubtful; see the notes after them.", "values": {"formation_energy_eV_per_atom": -0.571, "energy_above_hull_meV_per_atom": 77, "cohesive_energy_eV_per_atom": 4.76, "band_gap_eV": 0.0, "states_at_fermi_level_per_eV_per_atom": 0.57, "unenhanced_sommerfeld_coefficient_mJ_per_K2_per_mol_of_atoms": 1.34, "density_g_per_cm3": 9.54, "volume_Å3_per_atom": 15.68, "magnetic_order": "antiferromagnetic", "kind_of_order_is_decided_in_this_method": false, "net_moment_μB_per_formula_unit": 0.0, "formation_energy_with_spin_orbit_eV_per_atom": -0.569, "band_gap_with_spin_orbit_eV": 0.0, "states_at_fermi_level_with_spin_orbit_per_eV_per_atom": 0.57, "dimensions_of_bonding": 3, "is_polar": false, "nearest_neighbours_Å": {"Ti–Pd": 2.66, "Pd–Sn": 2.7}, "neighbours": {"Ti1": "8 Pd at 2.68 to 2.89 Å, 3 Ti (1 at 2.88, 1 at 2.92 and 1 at 2.93 Å) and 1 Sn at 2.98 Å [cuboctahedron]", "Ti2": "10 Pd at 2.66 to 2.95 Å and 2 Ti at 2.88 and 2.93 Å [cuboctahedron]", "Ti3": "9 Pd at 2.69 to 2.92 Å, 2 Ti at 2.79 and 2.92 Å and 1 Sn at 2.98 Å [cuboctahedron]", "Pd1": "5 Ti at 2.68 to 2.89 Å, 6 Pd at 2.74 to 2.93 Å and 1 Sn at 2.74 Å [cuboctahedron]", "Pd2": "4 Ti at 2.68 to 2.81 Å, 1 Sn at 2.70 Å and 7 Pd at 2.75 to 2.93 Å [cuboctahedron]", "Pd3 and Pd5": "4 Ti at 2.72 to 2.92 Å, 5 Pd at 2.76 to 2.96 Å and 3 Sn at 2.80 to 2.89 Å [cuboctahedron]", "Pd4": "7 Ti at 2.70 to 2.95 Å and 5 Pd at 2.78 to 2.82 Å [cuboctahedron]", "Pd6": "3 Ti (1 at 2.66, 1 at 2.69 and 1 at 2.72 Å), 8 Pd at 2.74 to 2.93 Å and 1 Sn at 2.80 Å [cuboctahedron]", "Sn": "9 Pd at 2.70 to 2.89 Å, 2 Ti at 2.98 Å and 1 Sn at 3.24 Å [cuboctahedron]"}, "lowest_mixture_of_other_formulas": [{"formula": "TiPd3", "space_group": "P6_3/mmc", "share_of_atoms": 0.4, "formation_energy_eV_per_atom": -0.658, "structure_is_from": "the Materials Project"}, {"formula": "TiPdSn", "space_group": "F-43m", "share_of_atoms": 0.3, "formation_energy_eV_per_atom": -0.635, "structure_is_from": "the Materials Project"}, {"formula": "TiPd2", "space_group": "Immm", "share_of_atoms": 0.3, "formation_energy_eV_per_atom": -0.649, "structure_is_from": "the Materials Project"}], "energy_above_that_mixture_meV_per_atom": 77}, "structure": {"cell": {"a": 4.805, "b": 7.45, "c": 9.798, "alpha": 108.66, "beta": 101.71, "gamma": 100.45}, "sites": [["Ti", "2i", 0.0547, 0.3616, 0.3073], ["Ti", "2i", 0.2803, 0.7675, 0.5069], ["Ti", "2i", 0.3651, 0.4761, 0.1087], ["Pd", "2i", 0.0508, 0.3576, 0.7958], ["Pd", "2i", 0.1394, 0.0581, 0.4015], ["Pd", "2i", 0.2244, 0.7448, 0.9923], ["Pd", "2i", 0.3457, 0.4532, 0.5973], ["Pd", "2i", 0.4343, 0.1608, 0.201], ["Pd", "2i", 0.4671, 0.1525, 0.6916], ["Sn", "2i", 0.1717, 0.0629, 0.8895]], "relaxed_in": "r²SCAN", "before_relaxation": {"source": "a calculated one from the Alexandria database", "space_group": "P-1", "cell": {"a": 4.826, "b": 7.494, "c": 9.89, "alpha": 108.1, "beta": 102.27, "gamma": 100.17}, "sites": [["Ti", "2i", 0.0671, 0.3565, 0.2971], ["Ti", "2i", 0.2845, 0.7721, 0.5052], ["Ti", "2i", 0.372, 0.4734, 0.1087], ["Pd", "2i", 0.0462, 0.3599, 0.7937], ["Pd", "2i", 0.1362, 0.0583, 0.3987], ["Pd", "2i", 0.2245, 0.7421, 0.9948], ["Pd", "2i", 0.3207, 0.4577, 0.5885], ["Pd", "2i", 0.4524, 0.1622, 0.2057], ["Pd", "2i", 0.4616, 0.1552, 0.6887], ["Sn", "2i", 0.1718, 0.0657, 0.8938]]}}, "notes_on_the_results": {"notes": ["The magnetic order is undecided, since the lowest states are too close to rank with confidence."]}, "run_times": {"relaxation_and_ground_state": ["The learned potential PET-MAD, first guess at the structure, which DFT may not use (20 atoms): 13 s on 4 vCPUs (AMD EPYC).", "r²SCAN single point, 49 runs: from 21 s (20 atoms, 36 k-points, spin-polarised) to 3.9 min (40 atoms, 180 k-points, spin-polarised) on 16 vCPUs, summing to 81 min.", "r²SCAN relaxation, 4 runs (spin-polarised): from 2.2 min (20 atoms, 140 k-points, 5 steps) to 7.2 min (40 atoms, 180 k-points, 4 steps) on 16 vCPUs (Intel Xeon), summing to 16 min.", "r²SCAN single point (20 atoms, 112 k-points, spin-polarised, light settings): 3.8 min on 16 vCPUs (Intel Xeon).", "r²SCAN single point with band energies, 2 runs (40 atoms, 180 k-points, bands at 107 k-points, spin-polarised): 6.4 to 6.8 min each on 16 vCPUs (Intel Xeon).", "r²SCAN single point with density of states (40 atoms, 36 k-points, 288-point k-mesh for the density of states, spin-polarised): 3.0 min on 16 vCPUs (Intel Xeon).", "r²SCAN+SOC single point with density of states (40 atoms, 36 k-points, 288-point k-mesh for the density of states): 19 min on 16 vCPUs (Intel Xeon).", "Together these used 36 vCPU-hours."]}}